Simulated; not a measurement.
{"formula": "Ba4CuSb3O12", "space_group": "Im-3m", "property": "phonon spectrum", "method": {"name": "harmonic phonons by finite displacements in r²SCAN", "program": "The DFT code for the forces and phonopy 4.13 for the interpolation, with our own scripts for the force constants and sums", "known_error": "In our tests on crystals that r²SCAN makes magnetic metals, the highest optical frequency at Γ, without any longitudinal shift, was typically 4% from the measured one and at worst 19% (12 crystals), but it gave a stable ferromagnet (hcp Co) a large imaginary mode in two programs."}, "notes": ["The force constants are from frozen waves at 3 distinct wavevectors, on a superlattice that is at least 14 Å across.", "The electrons are smeared by 0.15 eV, which weakens any anomaly that comes from the Fermi surface.", "The sums over the modes are given whether or not the crystal survives to each temperature, and leave out anharmonicity, thermal expansion, the electrons' part and the spins' part.", "The k-points can move a metal's low modes far: in our tests a denser mesh raised one by half in one metal, and made a large imaginary one real in another.", "The spectrum is that of this magnetic state, and weak moments that the real metal lacks could hide an instability.", "An instability that the Fermi surface causes between the calculated wavevectors could be missed, as could a weak one to a uniform strain.", "The Debye temperature is that of a Debye spectrum with the same mean frequency, and can lie far from the usual one, which rests on the sound waves.", "The dispersion's lines are in the reciprocal axes of the conventional cell, and run from Γ up to the wave that doubles the primitive cell. A point with * is interpolated, which is least sure for the lowest branches, and can make a real mode imaginary.", "The values leave out spin–orbit coupling.", "The remaining notes are on the crystal's structure and ground state.", "r²SCAN binds monovalent Cu in oxides too weakly against divalent Cu and the metal, by about 0.1 eV for each Cu atom in our test against measurement. So it makes Cu₂O unstable against CuO and Cu, though the real one is stable.", "Without a U, r²SCAN can turn an insulating oxide or halide with moments into a metal.", "r²SCAN can give a metal moments that are too large, or that the real one lacks, and can choose the wrong order."], "caution": "Some of these results are doubtful; see the notes after them.", "values": {"has_imaginary_modes": false, "highest_frequency_cm-1": 665, "optical_frequencies_at_gamma_cm-1": [64, 79, 79, 79, 101, 101, 105, 105, 105, 120, 120, 120, 133, 133, 133, 140, 140, 140, 175, 175, 175, 215, 215, 215, 233, 233, 233, 239, 239, 239, 248, 248, 248, 312, 312, 312, 323, 323, 323, 350, 350, 350, 406, 406, 406, 470, 470, 492, 537, 537, 537, 598, 607, 607, 629, 629, 629], "frequencies_at_zone_boundary_cm-1": {"N": [53, 64, 68, 68, 92, 93, 98, 101, 102, 108, 112, 113, 116, 128, 131, 132, 139, 149, 155, 156, 156, 168, 174, 175, 176, 198, 199, 201, 208, 234, 234, 238, 268, 272, 281, 286, 305, 305, 305, 312, 325, 338, 342, 348, 392, 402, 402, 403, 506, 506, 515, 538, 540, 548, 556, 598, 600, 603, 633, 654], "H": [74, 74, 74, 95, 95, 95, 110, 110, 110, 111, 111, 111, 117, 119, 119, 119, 123, 123, 123, 151, 151, 152, 152, 152, 219, 219, 219, 228, 228, 228, 242, 242, 242, 279, 279, 279, 300, 300, 300, 308, 308, 308, 359, 359, 359, 422, 422, 422, 486, 486, 538, 538, 538, 563, 563, 580, 625, 637, 637, 637]}, "dispersion_cm-1": {"(ζ, 0, 0)": {"ζ = 0": [0, 0, 0, 64, 79, 79, 79, 101, 101, 105, 105, 105, 120, 120, 120, 133, 133, 133, 140, 140, 140, 175, 175, 175, 215, 215, 215, 233, 233, 233, 239, 239, 239, 248, 248, 248, 312, 312, 312, 323, 323, 323, 350, 350, 350, 406, 406, 406, 470, 470, 492, 537, 537, 537, 598, 607, 607, 629, 629, 629], "ζ = 1/2*": [60, 60, 70, 84, 84, 86, 97, 99, 109, 109, 110, 113, 116, 116, 124, 126, 133, 133, 149, 149, 162, 174, 174, 183, 184, 184, 191, 229, 230, 230, 237, 237, 260, 265, 265, 293, 305, 305, 313, 314, 326, 326, 349, 349, 363, 381, 419, 419, 482, 505, 521, 537, 538, 538, 557, 595, 614, 633, 633, 639], "ζ = 1": [74, 74, 74, 95, 95, 95, 110, 110, 110, 111, 111, 111, 117, 119, 119, 119, 123, 123, 123, 151, 151, 152, 152, 152, 219, 219, 219, 228, 228, 228, 242, 242, 242, 279, 279, 279, 300, 300, 300, 308, 308, 308, 359, 359, 359, 422, 422, 422, 486, 486, 538, 538, 538, 563, 563, 580, 625, 637, 637, 637]}, "(ζ, ζ, 0)": {"ζ = 0": [0, 0, 0, 64, 79, 79, 79, 101, 101, 105, 105, 105, 120, 120, 120, 133, 133, 133, 140, 140, 140, 175, 175, 175, 215, 215, 215, 233, 233, 233, 239, 239, 239, 248, 248, 248, 312, 312, 312, 323, 323, 323, 350, 350, 350, 406, 406, 406, 470, 470, 492, 537, 537, 537, 598, 607, 607, 629, 629, 629], "ζ = 1/4*": [35, 46, 67, 74, 75, 82, 90, 101, 102, 103, 107, 110, 118, 118, 124, 135, 142, 142, 146, 146, 152, 170, 172, 181, 193, 199, 205, 222, 227, 233, 235, 238, 244, 264, 268, 283, 303, 308, 319, 322, 331, 339, 339, 341, 345, 399, 407, 414, 486, 497, 504, 527, 537, 540, 572, 604, 605, 621, 631, 646], "ζ = 1/2": [53, 64, 68, 68, 92, 93, 98, 101, 102, 108, 112, 113, 116, 128, 131, 132, 139, 149, 155, 156, 156, 168, 174, 175, 176, 198, 199, 201, 208, 234, 234, 238, 268, 272, 281, 286, 305, 305, 305, 312, 325, 338, 342, 348, 392, 402, 402, 403, 506, 506, 515, 538, 540, 548, 556, 598, 600, 603, 633, 654]}, "(ζ, ζ, ζ)": {"ζ = 0": [0, 0, 0, 64, 79, 79, 79, 101, 101, 105, 105, 105, 120, 120, 120, 133, 133, 133, 140, 140, 140, 175, 175, 175, 215, 215, 215, 233, 233, 233, 239, 239, 239, 248, 248, 248, 312, 312, 312, 323, 323, 323, 350, 350, 350, 406, 406, 406, 470, 470, 492, 537, 537, 537, 598, 607, 607, 629, 629, 629], "ζ = 1/2*": [67, 67, 73, 73, 73, 86, 96, 96, 96, 107, 107, 107, 125, 125, 125, 142, 142, 158, 158, 158, 170, 170, 170, 185, 188, 188, 188, 209, 213, 213, 213, 270, 270, 270, 275, 275, 305, 305, 305, 325, 325, 340, 340, 340, 398, 406, 406, 406, 517, 517, 517, 545, 545, 545, 584, 584, 584, 599, 599, 665], "ζ = 1": [74, 74, 74, 95, 95, 95, 110, 110, 110, 111, 111, 111, 117, 119, 119, 119, 123, 123, 123, 151, 151, 152, 152, 152, 219, 219, 219, 228, 228, 228, 242, 242, 242, 279, 279, 279, 300, 300, 300, 308, 308, 308, 359, 359, 359, 422, 422, 422, 486, 486, 538, 538, 538, 563, 563, 580, 625, 637, 637, 637]}}, "density_of_states": {"bin_width_cm-1": 40, "percent_of_modes": [0, 7, 15, 12, 9, 8, 6, 8, 7, 2, 4, 0, 4, 6, 3, 5, 2]}, "mean_frequency_cm-1": 277, "mean_frequency_by_element_cm-1": {"Ba": 106, "Cu": 114, "Sb": 227, "O": 360}, "debye_temperature_of_the_mean_frequency_K": 531, "widest_gap_cm-1": 48, "branch_groups": [{"branches": 48, "range_cm-1": [0, 422], "kinetic_energy_percent": {"O": 51, "Ba": 25, "Sb": 18}}, {"branches": 12, "range_cm-1": [470, 665], "kinetic_energy_percent": {"O": 95}}], "zero_point_energy_meV_per_atom": 51.4, "vibrational_free_energy_meV_per_atom": {"50 K": 51, "100 K": 49, "200 K": 36, "298 K": 14, "600 K": -92, "1000 K": -290}, "vibrational_entropy_J_per_K_mol_atoms": {"50 K": 2.2, "100 K": 7.5, "200 K": 17.5, "298 K": 25.3, "600 K": 41.1, "1000 K": 53.4}, "isochoric_heat_capacity_J_per_K_mol_atoms": {"50 K": 4.7, "100 K": 11.0, "200 K": 17.8, "298 K": 20.9, "600 K": 23.8, "1000 K": 24.5}, "isochoric_specific_heat_at_298_K_J_per_g_K": 0.357, "mean_on_site_force_constant_N_per_m": {"Ba": 104, "Cu": 53, "Sb": 494, "O": 146}, "rms_displacement_along_one_axis_at_298_K_Å": {"Ba": 0.081, "Cu": 0.105, "Sb": 0.056, "O": 0.093}, "rms_displacement_along_one_axis_at_0_K_Å": {"Ba": 0.036, "Cu": 0.05, "Sb": 0.029, "O": 0.061}}, "structure": {"cell": {"a": 8.258}, "sites": [["Ba", "8c", 0.25, 0.25, 0.25], ["Cu", "2a", 0, 0, 0], ["Sb", "6b", 0, 0.5, 0.5], ["O", "12d", 0.25, 0, 0.5], ["O", "12e", 0.2659, 0, 0]], "relaxed_in": "r²SCAN", "starting_structure": "a calculated one from the Alexandria database"}, "ground_state": {"method": "r²SCAN", "program": "dft", "energy_above_hull_meV_per_atom": 2, "magnetic_order": "ferromagnetic", "kind_of_order_is_decided_in_this_method": false}, "notes_on_the_results": {"notes": ["The zone's boundary is listed only where a wave doubles the cell. The softest mode there has 45% of its kinetic energy on Ba, 35% on Sb and 20% on O, and moves the atoms mostly across the wavevector.", "It's calculated as a metal, without LO–TO splitting, so if the real crystal has a gap, the top of each band of modes may be too low.", "The forces are those of its calculated ferromagnetic order at 0 K.", "The remaining notes are on the crystal's structure and ground state.", "The magnetic order is undecided, since no order with opposed spins was tried.", "Spin–orbit coupling takes the ground state's density of states at the Fermi level from 0.11 to 0.05 per eV per atom."]}, "run_times": {"this_property": ["r²SCAN single point (20 atoms, 6×6×6 k-mesh, spin-polarised): 71 s on 4 vCPUs (Intel Xeon).", "r²SCAN single point, 19 runs (spin-polarised): from 85 s (20 atoms, 6×6×6 k-mesh) to 4.5 min (40 atoms, 108 k-points) on 16 vCPUs (Intel Xeon), summing to 56 min.", "phonopy, phonon spectrum and thermal properties from given force constants (20 atoms): 2 s on 4 vCPUs (Intel Xeon).", "phonopy, phonon density of states from given force constants (20 atoms): 2 s on 4 vCPUs (Intel Xeon).", "phonopy, phonon dispersion from given force constants (20 atoms): 3 s on 4 vCPUs (Intel Xeon).", "Together these used 15 vCPU-hours."]}}